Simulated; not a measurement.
{"formula": "Ni2FeAl", "space_group": "I4/mmm", "property": "magnetocrystalline anisotropy and orbital moments", "method": {"name": "r²SCAN with spin–orbit coupling, in the projected form, by second variation, summed by tetrahedra", "program": "dft", "known_error": "On 20 ferromagnetic metals in our tests, given their measured structures and orders, it had the measured easy direction for 16 and the anisotropy constant within a factor of two for 10, but another order can reverse its sign. r²SCAN has no unique form for spins that can tilt. On 60 random magnets with small cells, in the DFT code but with smearing, older PAW data and coarser k-meshes, the spin–orbit part in its multicollinear form, which we trust less, differed from the projected form's by a median of 21%, and had the other sign for 6. In the projected form, second variation came within 10% of self-consistent runs for 56 of the 58 of those that had both."}, "notes": ["The anisotropy is for 0 K, and includes the dipolar energy. We haven't tested the orbital moments against measurements.", "The remaining notes are on the crystal's structure and ground state.", "r²SCAN puts the magnetic metals Cr, Fe and Co too low in energy beside many of their compounds, so one that has been made can seem unstable, most of all where that element is among its competing phases.", "r²SCAN can give a metal moments that are too large, or that the real one lacks, and can choose the wrong order."], "caution": "The crystal's structure or ground state is in some doubt; see the notes after the results.", "values": {"anisotropy_constant_MJ_per_m3": -0.28, "anisotropy_energy_meV_per_magnetic_atom": -0.027, "easy_plane_at_right_angles_to": "c", "direction_is_clear_of_the_k_point_error": true, "field_that_turns_it_out_of_the_plane_T": 0.71, "spin_magnetisation_T": 1.01, "orbital_moments_μB": {"spins along c": {"Ni": 0.045, "Fe": 0.043, "Al": -0.003}, "spins along a": {"Ni": 0.034, "Fe": 0.046, "Al": -0.001}}}, "structure": {"cell": {"a": 3.884, "c": 6.16}, "sites": [["Ni", "4d", 0, 0.5, 0.25], ["Fe", "2a", 0, 0, 0], ["Al", "2b", 0, 0, 0.5]], "relaxed_in": "r²SCAN", "starting_structure": "a calculated one from the Alexandria database"}, "ground_state": {"method": "r²SCAN", "program": "dft", "energy_above_hull_meV_per_atom": 48, "magnetic_order": "ferromagnetic"}, "notes_on_the_results": {"notes": ["Spin–orbit coupling is added to the collinear state by second variation. In r²SCAN the spin moments within atomic spheres are Ni 0.54, Fe 3.09 μB. The magnetic atoms are taken to be those of Ni and Fe.", "The spins lie in the plane at right angles to c. Along c they cost 0.0274 meV per magnetic atom more, so K = −0.283 MJ/m³, to within about 0.033 from the k-points and how they are summed.", "In meV per magnetic atom, the energy along a less that along c is made of −0.0317 from spin–orbit coupling in second variation with smearing, +0.0020 from removing the smearing and +0.0023 from the dipolar fields between the atoms (without a sample's shape). Half the change in each element's spin–orbit energy is Ni −0.0249, Fe −0.0080, Al +0.0002. That splits what two elements cause together equally between them, and would add up to the first part if second order were exact.", "Orbital moments are means over a site's atoms, projected on orthogonalised (Löwdin) atomic orbitals, in second variation, and positive where parallel to the atom's spin.", "As a magnet it has no easy axis, and so no magnetic hardness.", "The dipolar part is summed over the spin density of the run without spin–orbit coupling. It leaves out each atom's field on itself, taking an atom to be all the points that lie nearest to it. With touching spheres as the atoms, it would be +0.0024 meV per magnetic atom, in place of +0.0023.", "In its projected form, r²SCAN sees the spin density only along the direction that is being tested, so a tilt of the spins away from that direction has no exchange field.", "The finest k-mesh has 6,912 points. The directions' energies are summed on it by tetrahedra, which have no smearing but converge more slowly with the k-mesh. The density, the spin and orbital moments and the elements' shares have a Gaussian smearing of 0.1 eV. The PAW data and the cutoff, of 561 eV, are the defaults of the DFT code.", "The remaining notes are on the crystal's structure and ground state.", "The crystal's relaxation moved far from the starting structure."]}, "run_times": {"this_property": ["r²SCAN single point (4 atoms, 864 k-points, spin-polarised): 13 s on 4 vCPUs (Intel Xeon).", "NumPy and SciPy, dipolar sum over the spin density: 2 s on 4 vCPUs (Intel Xeon).", "r²SCAN single point with force-theorem magnetic anisotropy, continued from the converged state (4 atoms, 864 k-points, 6,912-point k-mesh for the non-self-consistent bands, spin-polarised): 72 s on 4 vCPUs (Intel Xeon).", "Together these used 5.8 vCPU-minutes."]}}